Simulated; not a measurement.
{"material": "Ir(111) on SiC(110) (zinc blende structure)", "family": "metal films on ceramics with which they would react", "design": {"metal": "Ir(111)", "substrate": "SiC(110)"}, "interface": "Ir(111) on SiC(110) (zinc blende structure)", "metal_structure": "fcc", "model": "A clean film on a clean face, at 0 K. It is strained to a common cell with at least six of its atoms to a layer, and never to a smaller one or a multiple of that, even where the two lattices match, so it usually meets the face at many different sites. The work of adhesion is the work to part them, or twice the metal's surface energy if that is less. The contact angle follows from it by the Young–Dupré equation.", "method": "r²SCAN+rVV10 with PAW at 450 eV, in the DFT code. The learned potential PET-MAD searched for the face's reconstruction and the film's placing, and DFT relaxed the lowest that it found, with the ceramic's lower half held and the film's outer layers rigid. There is no dipole correction. Each material's crystal and surface energy, and an insulator's band edges, were calculated once beforehand, and aren't among this design's timed runs.", "check_against_measurements": {"summary": "This method failed its check. On 45 pairs that would react, changes in the work of adhesion were 1.3 J/m² from those of liquid drops, mostly read at second hand, where 0.45 was allowed and predicting none gives 0.94. Under half of the large changes had the right sign. The drops' works were divided by 0.78, for temperature. A real drop lies on the products of its reaction, while this film lies on the unreacted crystal. The angle was not scored, and the height and any barrier are unchecked.", "properties": {}}, "warnings": ["A barrier below about 1 eV may be no barrier at all, since r²SCAN's Fermi level stops near its own conduction edge, which lies up to 0.8 eV below HSE06's."], "work_of_adhesion_J_per_m2": 3.69, "work_to_part_J_per_m2": 3.69, "work_to_part_before_sides_relax_J_per_m2": 4.97, "work_to_part_by_PET_MAD_J_per_m2": 3.07, "given_back_as_sides_relax_J_per_m2": {"film": 0.47, "ceramic": 0.81}, "contact_angle_degrees": 74, "metal_surface_energy_J_per_m2": 2.91, "ceramic_surface_energy_mean_of_both_faces_J_per_m2": 3.4, "first_layer_above_highest_ceramic_atom_angstrom": 1.9, "first_layer_to_nearest_ceramic_atom": {"Ir–C": {"least_angstrom": 2.09, "mean_angstrom": 2.54, "film_atoms": 15, "film_atoms_near_the_least": 9, "near_means_within_angstrom": 0.35}, "Ir–Si": {"least_angstrom": 2.3, "mean_angstrom": 2.56, "film_atoms": 15, "film_atoms_near_the_least": 12, "near_means_within_angstrom": 0.35}}, "in_the_top_angstrom_of_a_cell_of_the_bare_face": "1 C and 1 Si", "area_angstrom2": 93.7, "film_principal_strains": [0.0511, -0.0662], "angle_as_laid_between_film_shortest_in_plane_bond_and_face_shortest_repeat_degrees": 19.5, "k_mesh": [3, 3, 1], "electron_barrier_with_HSE06_edges_eV": 0.81, "ceramic_HSE06_gap_on_its_mesh_eV": 2.22, "barrier_range_over_the_middle_atoms_eV": 0.24, "barrier_definition": "The bulk's HSE06 conduction edge, lined up on the electrostatic potential at the slab's middle atoms, less the slab's r²SCAN+rVV10 Fermi level. The range is the span of those atoms' line-ups. That span is between single sites of a thin, relaxed slab, and isn't the mean's error. In 173 test designs the innermost atoms alone moved the mean by at most about 0.25 eV.", "bulk_HSE06_and_r2SCAN_edges_seconds_on_16_CPUs": 9, "structure_relaxed_by_PET_MAD": {"cell_angstrom": [[3.077, 8.703, 0.0], [-9.231, 4.352, 0.0], [0.0, 0.0, 27.425]], "elements": ["C", "C", "C", "C", "C", "C", "C", "Si", "Si", "Si", "Si", "Si", "Si", "Si", "C", "C", "C", "C", "C", "C", "C", "Si", "Si", "Si", "Si", "Si", "Si", "Si", "C", "C", "C", "C", "C", "C", "C", "Si", "Si", "Si", "Si", "Si", "Si", "Si", "C", "C", "C", "C", "C", "C", "C", "Si", "Si", "Si", "Si", "Si", "Si", "Si", "C", "C", "C", "C", "C", "C", "C", "Si", "Si", "Si", "Si", "Si", "Si", "Si", "C", "C", "C", "C", "C", "C", "C", "Si", "Si", "Si", "Si", "Si", "Si", "Si", "Ir", "Ir", "Ir", "Ir", "Ir", "Ir", "Ir", "Ir", "Ir", "Ir", "Ir", "Ir", "Ir", "Ir", "Ir", "Ir", "Ir", "Ir", "Ir", "Ir", "Ir", "Ir", "Ir", "Ir", "Ir", "Ir", "Ir", "Ir", "Ir", "Ir", "Ir", "Ir", "Ir", "Ir", "Ir", "Ir", "Ir", "Ir", "Ir", "Ir", "Ir", "Ir", "Ir", "Ir", "Ir", "Ir", "Ir", "Ir", "Ir", "Ir", "Ir", "Ir", "Ir", "Ir", "Ir", "Ir", "Ir", "Ir", "Ir", "Ir"], "positions_angstrom": [[-4.609, 7.654, 5.5], [-4.609, 12.006, 5.5], [-1.532, 7.654, 5.5], [-4.609, 3.303, 5.5], [-7.686, 7.654, 5.5], [1.545, 7.654, 5.5], [-1.532, 3.303, 5.5], [-6.147, 4.153, 5.724], [-6.147, 8.504, 5.724], [-3.07, 4.153, 5.724], [-3.07, 8.504, 5.724], [-6.147, 12.856, 5.724], [0.007, 4.153, 5.724], [0.007, 8.504, 5.724], [-6.15, 5.474, 7.006], [-6.15, 9.826, 7.006], [-3.073, 5.474, 7.006], [-3.073, 9.826, 7.006], [0.004, 1.123, 7.006], [0.004, 5.474, 7.006], [0.004, 9.826, 7.006], [-4.612, 6.537, 6.974], [-4.612, 10.889, 6.974], [-1.535, 6.537, 6.974], [-4.612, 2.186, 6.974], [-7.689, 6.537, 6.974], [1.542, 6.537, 6.974], [-1.535, 2.186, 6.974], [-4.616, 7.615, 8.569], [-4.616, 11.967, 8.569], [-1.539, 7.615, 8.569], [-4.616, 3.264, 8.569], [-7.693, 7.615, 8.569], [1.538, 7.615, 8.569], [-1.539, 3.264, 8.569], [-6.154, 4.352, 8.569], [-6.154, 8.703, 8.569], [-3.077, 4.352, 8.569], [-3.077, 8.703, 8.569], [0.0, 0.0, 8.569], [-0.0, 4.352, 8.569], [-0.0, 8.703, 8.569], [-6.152, 5.445, 10.095], [-6.154, 9.783, 10.112], [-3.072, 5.446, 10.115], [-3.083, 9.787, 10.103], [-0.0, 1.092, 10.111], [0.008, 5.442, 10.097], [-0.009, 9.79, 10.112], [-4.614, 6.522, 10.109], [-4.622, 10.877, 10.098], [-1.53, 6.524, 10.098], [-4.618, 2.172, 10.094], [-7.691, 6.521, 10.101], [1.545, 6.534, 10.106], [-1.542, 2.169, 10.096], [-4.61, 7.602, 11.667], [-4.616, 11.999, 11.616], [-1.536, 7.607, 11.645], [-4.614, 3.3, 11.597], [-7.694, 7.598, 11.639], [1.536, 7.664, 11.621], [-1.528, 3.275, 11.607], [-6.156, 4.349, 11.637], [-6.167, 8.68, 11.678], [-3.079, 4.335, 11.656], [-3.072, 8.674, 11.648], [-0.006, 0.014, 11.677], [0.021, 4.326, 11.631], [-0.002, 8.703, 11.682], [-6.19, 5.414, 13.146], [-6.188, 9.854, 13.098], [-3.067, 5.346, 13.26], [-3.032, 9.842, 13.082], [-0.002, 1.099, 13.251], [0.042, 5.421, 13.109], [0.001, 9.837, 13.159], [-4.69, 6.545, 13.236], [-4.657, 10.868, 13.098], [-1.506, 6.437, 13.103], [-1.516, 10.925, 13.11], [-7.656, 6.522, 13.182], [1.523, 6.563, 13.127], [-1.595, 2.24, 13.165], [-1.572, 11.68, 15.363], [-2.162, 9.178, 14.895], [1.267, 15.368, 15.38], [0.883, 12.562, 14.886], [-3.533, 13.45, 15.148], [-4.064, 10.908, 15.383], [-4.401, 8.057, 15.344], [-1.037, 14.192, 15.322], [-6.322, 15.192, 15.237], [-6.014, 12.599, 14.787], [-6.444, 9.9, 15.205], [-3.89, 16.098, 15.324], [0.406, 9.877, 15.32], [-8.456, 11.696, 15.309], [-5.938, 17.857, 15.151], [-0.638, 12.904, 17.587], [-0.944, 10.318, 17.573], [-0.966, 7.717, 17.546], [1.818, 13.803, 17.523], [-2.787, 14.659, 17.413], [-3.13, 12.079, 17.57], [-3.389, 9.431, 17.518], [-0.351, 15.52, 17.555], [-5.316, 16.436, 17.489], [-5.263, 13.799, 17.456], [-5.593, 11.218, 17.49], [-2.808, 17.288, 17.547], [-7.745, 15.562, 17.44], [-7.745, 12.941, 17.524], [-8.015, 10.316, 17.511], [0.262, 14.126, 19.711], [0.056, 11.515, 19.711], [-0.149, 8.904, 19.711], [-0.354, 6.293, 19.711], [-1.995, 15.867, 19.711], [-2.2, 13.256, 19.711], [-2.405, 10.645, 19.711], [-2.61, 8.034, 19.711], [-4.252, 17.607, 19.711], [-4.457, 14.996, 19.711], [-4.662, 12.385, 19.711], [-4.867, 9.774, 19.711], [-6.713, 16.737, 19.711], [-6.918, 14.126, 19.711], [-7.123, 11.515, 19.711], [-1.516, 11.805, 21.925], [-1.721, 9.194, 21.925], [1.15, 15.286, 21.925], [0.945, 12.676, 21.925], [-3.773, 13.546, 21.925], [-3.978, 10.935, 21.925], [-4.183, 8.324, 21.925], [-1.311, 14.416, 21.925], [-6.029, 15.286, 21.925], [-6.234, 12.676, 21.925], [-6.44, 10.064, 21.925], [-3.568, 16.157, 21.925], [0.74, 10.064, 21.925], [-8.696, 11.805, 21.925], [-5.824, 17.897, 21.925]]}, "structure_relaxed_by_DFT": {"cell_angstrom": [[3.077, 8.703, 0.0], [-9.231, 4.352, 0.0], [0.0, 0.0, 27.425]], "elements": ["C", "C", "C", "C", "C", "C", "C", "Si", "Si", "Si", "Si", "Si", "Si", "Si", "C", "C", "C", "C", "C", "C", "C", "Si", "Si", "Si", "Si", "Si", "Si", "Si", "C", "C", "C", "C", "C", "C", "C", "Si", "Si", "Si", "Si", "Si", "Si", "Si", "C", "C", "C", "C", "C", "C", "C", "Si", "Si", "Si", "Si", "Si", "Si", "Si", "C", "C", "C", "C", "C", "C", "C", "Si", "Si", "Si", "Si", "Si", "Si", "Si", "C", "C", "C", "C", "C", "C", "C", "Si", "Si", "Si", "Si", "Si", "Si", "Si", "Ir", "Ir", "Ir", "Ir", "Ir", "Ir", "Ir", "Ir", "Ir", "Ir", "Ir", "Ir", "Ir", "Ir", "Ir", "Ir", "Ir", "Ir", "Ir", "Ir", "Ir", "Ir", "Ir", "Ir", "Ir", "Ir", "Ir", "Ir", "Ir", "Ir", "Ir", "Ir", "Ir", "Ir", "Ir", "Ir", "Ir", "Ir", "Ir", "Ir", "Ir", "Ir", "Ir", "Ir", "Ir", "Ir", "Ir", "Ir", "Ir", "Ir", "Ir", "Ir", "Ir", "Ir", "Ir", "Ir", "Ir", "Ir", "Ir", "Ir"], "positions_angstrom": [[-4.609, 7.654, 5.5], [-4.609, 12.006, 5.5], [-1.532, 7.654, 5.5], [-4.609, 3.303, 5.5], [-7.686, 7.654, 5.5], [1.545, 7.654, 5.5], [-1.532, 3.303, 5.5], [-6.147, 4.153, 5.724], [-6.147, 8.504, 5.724], [-3.07, 4.153, 5.724], [-3.07, 8.504, 5.724], [-6.147, 12.856, 5.724], [0.007, 4.153, 5.724], [0.007, 8.504, 5.724], [-6.15, 5.474, 7.006], [-6.15, 9.826, 7.006], [-3.073, 5.474, 7.006], [-3.073, 9.826, 7.006], [0.004, 1.123, 7.006], [0.004, 5.474, 7.006], [0.004, 9.826, 7.006], [-4.612, 6.537, 6.974], [-4.612, 10.889, 6.974], [-1.535, 6.537, 6.974], [-4.612, 2.186, 6.974], [-7.689, 6.537, 6.974], [1.542, 6.537, 6.974], [-1.535, 2.186, 6.974], [-4.616, 7.615, 8.569], [-4.616, 11.967, 8.569], [-1.539, 7.615, 8.569], [-4.616, 3.264, 8.569], [-7.693, 7.615, 8.569], [1.538, 7.615, 8.569], [-1.539, 3.264, 8.569], [-6.154, 4.352, 8.569], [-6.154, 8.703, 8.569], [-3.077, 4.352, 8.569], [-3.077, 8.703, 8.569], [0.0, 0.0, 8.569], [0.0, 4.352, 8.569], [0.0, 8.703, 8.569], [-6.153, 5.454, 10.091], [-6.153, 9.791, 10.117], [-3.07, 5.454, 10.11], [-3.082, 9.796, 10.098], [0.001, 1.101, 10.116], [0.015, 5.449, 10.094], [-0.008, 9.8, 10.104], [-4.616, 6.528, 10.101], [-4.622, 10.886, 10.102], [-1.524, 6.525, 10.092], [-4.618, 2.179, 10.089], [-7.69, 6.529, 10.098], [1.547, 6.542, 10.106], [-1.543, 2.178, 10.094], [-4.608, 7.61, 11.654], [-4.616, 12.009, 11.633], [-1.525, 7.602, 11.632], [-4.618, 3.311, 11.588], [-7.697, 7.598, 11.641], [1.538, 7.674, 11.628], [-1.525, 3.285, 11.607], [-6.155, 4.357, 11.628], [-6.171, 8.69, 11.68], [-3.083, 4.348, 11.65], [-3.057, 8.664, 11.623], [-0.008, 0.031, 11.682], [0.021, 4.325, 11.619], [-0.003, 8.711, 11.665], [-6.169, 5.438, 13.123], [-6.18, 9.898, 13.076], [-3.044, 5.364, 13.244], [-3.007, 9.821, 13.034], [-0.01, 1.101, 13.286], [0.046, 5.424, 13.08], [0.0, 9.877, 13.1], [-4.674, 6.557, 13.202], [-4.598, 10.83, 13.07], [-1.49, 6.444, 13.092], [-1.521, 10.924, 13.078], [-7.652, 6.513, 13.174], [1.508, 6.558, 13.117], [-1.604, 2.249, 13.157], [-1.621, 11.74, 15.317], [-2.225, 9.265, 14.896], [1.198, 15.464, 15.336], [0.846, 12.593, 14.916], [-3.56, 13.522, 15.121], [-4.129, 11.014, 15.346], [-4.423, 8.076, 15.306], [-1.068, 14.239, 15.29], [-6.318, 15.268, 15.242], [-6.153, 12.725, 14.972], [-6.475, 9.973, 15.192], [-3.908, 16.176, 15.263], [0.371, 9.916, 15.259], [-8.558, 11.735, 15.266], [-5.949, 17.884, 15.126], [-0.679, 12.958, 17.53], [-0.977, 10.356, 17.516], [-0.979, 7.755, 17.496], [1.784, 13.855, 17.464], [-2.831, 14.726, 17.374], [-3.158, 12.127, 17.509], [-3.426, 9.498, 17.443], [-0.393, 15.578, 17.504], [-5.348, 16.472, 17.444], [-5.275, 13.84, 17.396], [-5.635, 11.266, 17.447], [-2.831, 17.345, 17.482], [-7.809, 15.634, 17.371], [-7.755, 12.989, 17.44], [-8.053, 10.352, 17.441], [0.236, 14.184, 19.661], [0.03, 11.573, 19.661], [-0.175, 8.962, 19.661], [-0.38, 6.351, 19.661], [-2.021, 15.924, 19.661], [-2.226, 13.314, 19.661], [-2.431, 10.703, 19.661], [-2.636, 8.092, 19.661], [-4.278, 17.665, 19.661], [-4.483, 15.054, 19.661], [-4.688, 12.443, 19.661], [-4.893, 9.832, 19.661], [-6.739, 16.795, 19.661], [-6.944, 14.184, 19.661], [-7.15, 11.573, 19.661], [-1.542, 11.863, 21.875], [-1.748, 9.252, 21.875], [1.124, 15.344, 21.875], [0.919, 12.733, 21.875], [-3.799, 13.604, 21.875], [-4.004, 10.993, 21.875], [-4.209, 8.382, 21.875], [-1.337, 14.474, 21.875], [-6.055, 15.344, 21.875], [-6.261, 12.733, 21.875], [-6.466, 10.122, 21.875], [-3.594, 16.215, 21.875], [0.714, 10.122, 21.875], [-8.722, 11.863, 21.875], [-5.85, 17.955, 21.875]]}, "notes_on_the_results": {"warnings": ["By PET-MAD's energies of known phases, these two would react, by 0.29 eV an atom. This is their contact before any new phase has grown."]}, "run_times": ["search of a film's placings with PET-MAD (144 atoms): 130 s on 16 vCPUs (AMD EPYC).", "r²SCAN+rVV10 relaxation of a slab, 5 runs (60 to 144 atoms): 51 to 1,188 s each on 16 vCPUs (Intel Xeon).", "r²SCAN+rVV10 levels of a slab (144 atoms): 116 s on 16 vCPUs (Intel Xeon)."]}